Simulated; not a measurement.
{"formula": "MgIn3Sn3", "space_group": "R-3", "property": "plasma frequency and Fermi velocity", "method": {"name": "r²SCAN", "program": "The DFT code and BoltzTraP2 26.3.1", "known_error": "In our tests on 28 metals, its plasma frequencies missed the measured ones by 13% in the median and were mostly too high, most of all in the magnets Fe and FeSn, at 1.7 and 2.6 times the measured."}, "notes": ["BoltzTraP2 interpolated the bands from 14954 irreducible k-points. The sums over the Fermi surface are at 300 K, without spin–orbit coupling. The plasma frequency is Drude's, unscreened. All electrons are taken to have one mean free path λ, which isn't calculated. Correlations that make electrons heavier are left out.", "The remaining notes are on the crystal's structure and ground state.", "r²SCAN puts grey tin, the reference for Sn, about 0.1 eV per atom too far below white tin, the metal (against the real difference in Mehl et al., arXiv:2010.07168). So a metal's formation energy can be about 0.1 eV too high for each Sn atom, as our fit to measured intermetallics also finds, with a wide scatter. That changes its energy above the hull only where elemental Sn is a competing phase."], "values": {"plasma_frequency_eV": 6.04, "rms_fermi_velocity_1e5_m_per_s": 8.92, "resistivity_times_mean_free_path_1e-16_ohm_m2": 12.9, "lowest_plasma_frequency_eV": 5.97, "highest_plasma_frequency_eV": 6.18, "resistivity_times_mean_free_path_along_best_axis_1e-16_ohm_m2": 12.3, "resistivity_times_mean_free_path_along_worst_axis_1e-16_ohm_m2": 13.2}, "structure": {"cell": {"a": 8.818, "c": 16.132}, "sites": [["Mg", "6c", 0, 0, 0.2444], ["In", "18f", 0.0561, 0.2361, 0.4153], ["Sn", "18f", 0.0595, 0.2452, 0.9173]], "relaxed_in": "r²SCAN", "starting_structure": "a calculated one from the Alexandria database"}, "ground_state": {"method": "r²SCAN", "program": "dft", "energy_above_hull_meV_per_atom": 120, "magnetic_order": "none"}, "notes_on_the_results": {"notes": ["The plasma frequency is 5.97 eV in the ab plane and 6.18 along c, with a root mean square of 6.04. On their own k-mesh, these sums have 0.45 states per eV and atom at the Fermi level.", "The resistivity times λ is 13.2 × 10⁻¹⁶ Ω m² in the ab plane and 12.3 along c, with a harmonic mean of 12.9."]}, "run_times": {"this_property": ["r²SCAN single point with band energies, 24 runs (14 atoms, 162 k-points): from 20 s (bands at 112 k-points) to 2.9 min (bands at 1,869 k-points) on 16 vCPUs, summing to 32 min.", "BoltzTraP2, band interpolation and Boltzmann transport, 5 runs (14 atoms, 7 bands): from 4 s (44 irreducible k-points) to 43 s (2,613 irreducible k-points) on 4 vCPUs (AMD EPYC), summing to 71 s.", "BoltzTraP2, band interpolation and Boltzmann transport, 2 runs (14 atoms, 7 bands): 2.0 min (6,316 irreducible k-points) and 14 min (14,954 irreducible k-points) on 32 vCPUs.", "Together these used 17 vCPU-hours."]}}